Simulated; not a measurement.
{"material": "amorphous In₀.₆La₀.₄O₁.₅ on GaN", "family": "amorphous insulators on GaN and silicon carbide", "design": {"channel": "GaN", "host": "In", "guest": "La", "share": 0.4, "nitrogen": 0}, "what": "one periodic stack of amorphous In₀.₆La₀.₄O₁.₅ and GaN(0001), with two interfaces", "formula": "Ga120In26La18H18N120O75", "method": "Quenched from the melt with the learned potential PET-MAD, and partly relaxed in r²SCAN with the channel's inner planes held. The barriers use this stack's line-up, HSE06 edges for the channel, and dielectric-dependent PBE0 edges for the vibrating glass. The channel is two mirrored halves, whose backs are capped with hydrogen and face each other across a gap.", "check_against_measurements": {"summary": "Barriers for holes were compared with 18 photoemission values from three groups, mostly of simple oxides on GaN. A change of insulator within one group's values was 0.63 eV off, against 1.03 eV for predicting no change, but among the metal oxides alone it was hardly better than predicting no change. Barriers for electrons failed the same check (1.6 eV off, no better than no change), and oxynitrides, the interface's own dipole and the other properties are unchecked.", "properties": {"barrier for holes": {"bar": "missed, with an error in a change of 0.63 eV, where 0.5 was allowed and predicting no change gives 1.03", "least_change_taken_as_resolved": "0.65 eV"}}, "failed": {"barrier for electrons": "an error in a change of 1.63 eV, against a bar of 0.50 and 1.60 for predicting no change"}}, "known_limit": "Against 12 measured cases on GaN and SiC, ten of this method's conduction edges were within about 0.8 eV, as often high as low. MgO's was about 3 eV too low, and that of an oxide of Al and Ti 1.5 eV too high. So a change in the barrier for electrons between insulators was no better than predicting none.", "caveats": ["By our own rule, a cell is partly crystallised if its cations' strongest Bragg peak is over half a perfect crystal's. Glassy ones have 0.15 to 0.4 of it, and some lie between.", "The hybrid's gaps of these glasses can miss those of real films by about 2 eV either way. Silica's is 9.9 eV against a measured 8.9 (Afanas'ev and Stesmans, 2000), and MgO's barriers on GaN are 2.3 eV for holes and 0.1 for electrons, against a measured 1.2 and 2.8 (Supardan and colleagues, 2019)."], "quench_ps": 13.8, "partly_crystallised": false, "strongest_bragg_peak_of_the_cations": 0.308, "barriers_ev": {"electrons": -0.518, "holes": 0.931}, "r2scan_gap_at_one_k_point_ev": 2.146, "largest_force_left_ev_angstrom": 0.087, "structure_from_learned_potential": {"lattice_angstrom": [[9.567, 5.524, 0.0], [-9.567, 5.524, 0.0], [0.0, 0.0, 47.89]], "sites_fractional": [["Ga", 0.9976, 0.4956, 0.5868], ["Ga", 0.1646, 0.8332, 0.5858], ["Ga", 0.9984, 0.9954, 0.5884], ["Ga", 0.1682, 0.3314, 0.5861], ["Ga", 0.3305, 0.6645, 0.5898], ["Ga", 0.336, 0.1677, 0.5768], ["Ga", 0.4965, 0.5017, 0.5849], ["Ga", 0.6678, 0.8303, 0.5872], ["Ga", 0.5, 0.999, 0.5869], ["Ga", 0.6628, 0.3281, 0.5822], ["Ga", 0.8318, 0.6617, 0.5851], ["Ga", 0.8299, 0.1625, 0.586], ["N", 0.1653, 0.665, 0.5736], ["N", 0.3348, 0.9992, 0.5718], ["N", 0.1646, 0.1622, 0.5726], ["N", 0.3294, 0.5006, 0.5727], ["N", 0.4983, 0.8299, 0.5742], ["N", 0.4988, 0.337, 0.5699], ["N", 0.6658, 0.6649, 0.572], ["N", 0.8345, 0.9984, 0.5734], ["N", 0.6653, 0.1614, 0.5715], ["N", 0.8325, 0.4951, 0.5719], ["N", 0.9977, 0.8313, 0.5724], ["N", 0.9991, 0.329, 0.5731], ["Ga", 0.1671, 0.6659, 0.5326], ["Ga", 0.3338, 0.9975, 0.5307], ["Ga", 0.1636, 0.1658, 0.531], ["Ga", 0.3327, 0.501, 0.5321], ["Ga", 0.4995, 0.8319, 0.5329], ["Ga", 0.5015, 0.336, 0.5296], ["Ga", 0.6669, 0.6672, 0.5317], ["Ga", 0.8333, 0.9994, 0.5324], ["Ga", 0.6666, 0.1649, 0.5312], ["Ga", 0.8345, 0.5003, 0.5314], ["Ga", 0.9997, 0.8335, 0.532], ["Ga", 0.9995, 0.3329, 0.5321], ["N", 0.0, 0.5, 0.5183], ["N", 0.1667, 0.8333, 0.5183], ["N", 0.0, 0.0, 0.5183], ["N", 0.1667, 0.3333, 0.5183], ["N", 0.3333, 0.6667, 0.5183], ["N", 0.3333, 0.1667, 0.5183], ["N", 0.5, 0.5, 0.5183], ["N", 0.6667, 0.8333, 0.5183], ["N", 0.5, 0.0, 0.5183], ["N", 0.6667, 0.3333, 0.5183], ["N", 0.8333, 0.6667, 0.5183], ["N", 0.8333, 0.1667, 0.5183], ["Ga", 0.0, 0.5, 0.4774], ["Ga", 0.1667, 0.8333, 0.4774], ["Ga", 0.0, 0.0, 0.4774], ["Ga", 0.1667, 0.3333, 0.4774], ["Ga", 0.3333, 0.6667, 0.4774], ["Ga", 0.3333, 0.1667, 0.4774], ["Ga", 0.5, 0.5, 0.4774], ["Ga", 0.6667, 0.8333, 0.4774], ["Ga", 0.5, 0.0, 0.4774], ["Ga", 0.6667, 0.3333, 0.4774], ["Ga", 0.8333, 0.6667, 0.4774], ["Ga", 0.8333, 0.1667, 0.4774], ["N", 0.1667, 0.6667, 0.464], ["N", 0.3333, 1.0, 0.464], ["N", 0.1667, 0.1667, 0.464], ["N", 0.3333, 0.5, 0.464], ["N", 0.5, 0.8333, 0.464], ["N", 0.5, 0.3333, 0.464], ["N", 0.6667, 0.6667, 0.464], ["N", 0.8333, 1.0, 0.464], ["N", 0.6667, 0.1667, 0.464], ["N", 0.8333, 0.5, 0.464], ["N", 0.0, 0.8333, 0.464], ["N", 1.0, 0.3333, 0.464], ["Ga", 0.1667, 0.6667, 0.4232], ["Ga", 0.3333, 1.0, 0.4232], ["Ga", 0.1667, 0.1667, 0.4232], ["Ga", 0.3333, 0.5, 0.4232], ["Ga", 0.5, 0.8333, 0.4232], ["Ga", 0.5, 0.3333, 0.4232], ["Ga", 0.6667, 0.6667, 0.4232], ["Ga", 0.8333, 1.0, 0.4232], ["Ga", 0.6667, 0.1667, 0.4232], ["Ga", 0.8333, 0.5, 0.4232], ["Ga", 0.0, 0.8333, 0.4232], ["Ga", 1.0, 0.3333, 0.4232], ["N", 0.0, 0.5, 0.4098], ["N", 0.1667, 0.8333, 0.4098], ["N", 0.0, 0.0, 0.4098], ["N", 0.1667, 0.3333, 0.4098], ["N", 0.3333, 0.6667, 0.4098], ["N", 0.3333, 0.1667, 0.4098], ["N", 0.5, 0.5, 0.4098], ["N", 0.6667, 0.8333, 0.4098], ["N", 0.5, 0.0, 0.4098], ["N", 0.6667, 0.3333, 0.4098], ["N", 0.8333, 0.6667, 0.4098], ["N", 0.8333, 0.1667, 0.4098], ["Ga", 0.0, 0.5, 0.3689], ["Ga", 0.1667, 0.8333, 0.3689], ["Ga", 0.0, 0.0, 0.3689], ["Ga", 0.1667, 0.3333, 0.3689], ["Ga", 0.3333, 0.6667, 0.3689], ["Ga", 0.3333, 0.1667, 0.3689], ["Ga", 0.5, 0.5, 0.3689], ["Ga", 0.6667, 0.8333, 0.3689], ["Ga", 0.5, 0.0, 0.3689], ["Ga", 0.6667, 0.3333, 0.3689], ["Ga", 0.8333, 0.6667, 0.3689], ["Ga", 0.8333, 0.1667, 0.3689], ["N", 0.1667, 0.6667, 0.3556], ["N", 0.3333, 1.0, 0.3556], ["N", 0.1667, 0.1667, 0.3556], ["N", 0.3333, 0.5, 0.3556], ["N", 0.5, 0.8333, 0.3556], ["N", 0.5, 0.3333, 0.3556], ["N", 0.6667, 0.6667, 0.3556], ["N", 0.8333, 1.0, 0.3556], ["N", 0.6667, 0.1667, 0.3556], ["N", 0.8333, 0.5, 0.3556], ["N", 0.0, 0.8333, 0.3556], ["N", 1.0, 0.3333, 0.3556], ["H", 0.3333, 1.0, 0.3343], ["H", 0.1667, 0.1667, 0.3343], ["H", 0.3333, 0.5, 0.3343], ["H", 0.5, 0.8333, 0.3343], ["H", 0.6667, 0.6667, 0.3343], ["H", 0.6667, 0.1667, 0.3343], ["H", 0.8333, 0.5, 0.3343], ["H", 0.0, 0.8333, 0.3343], ["H", 1.0, 0.3333, 0.3343], ["Ga", 0.9941, 0.4959, 0.9983], ["Ga", 0.1589, 0.8257, 0.0019], ["Ga", 0.9984, 0.9966, 0.0015], ["Ga", 0.1647, 0.3263, 0.9984], ["Ga", 0.3268, 0.6578, 0.9995], ["Ga", 0.3292, 0.1563, 0.0032], ["Ga", 0.4934, 0.4916, 0.9998], ["Ga", 0.6656, 0.8309, 0.0083], ["Ga", 0.4973, 0.9943, 0.0005], ["Ga", 0.6603, 0.327, 0.9973], ["Ga", 0.8291, 0.6615, 0.9984], ["Ga", 0.8315, 0.1638, 0.997], ["N", 0.1613, 0.6583, 0.0134], ["N", 0.3303, 0.9891, 0.0151], ["N", 0.1642, 0.1639, 0.0143], ["N", 0.3281, 0.4926, 0.0134], ["N", 0.495, 0.8255, 0.0137], ["N", 0.4982, 0.3285, 0.0135], ["N", 0.6624, 0.661, 0.0132], ["N", 0.8304, 0.0001, 0.0142], ["N", 0.6653, 0.1633, 0.0122], ["N", 0.8277, 0.4942, 0.0121], ["N", 0.9917, 0.8266, 0.0143], ["N", 0.9979, 0.3296, 0.0116], ["Ga", 0.1656, 0.6649, 0.054], ["Ga", 0.333, 0.9984, 0.055], ["Ga", 0.1667, 0.1675, 0.0545], ["Ga", 0.3323, 0.4986, 0.0539], ["Ga", 0.4972, 0.8323, 0.055], ["Ga", 0.501, 0.333, 0.0541], ["Ga", 0.6666, 0.6638, 0.0548], ["Ga", 0.835, 0.0028, 0.0551], ["Ga", 0.6673, 0.1672, 0.0532], ["Ga", 0.8328, 0.4988, 0.0532], ["Ga", 0.9987, 0.8322, 0.0544], ["Ga", 0.0001, 0.3332, 0.053], ["N", 0.0, 0.5, 0.0676], ["N", 0.1667, 0.8333, 0.0676], ["N", 0.0, 0.0, 0.0676], ["N", 0.1667, 0.3333, 0.0676], ["N", 0.3333, 0.6667, 0.0676], ["N", 0.3333, 0.1667, 0.0676], ["N", 0.5, 0.5, 0.0676], ["N", 0.6667, 0.8333, 0.0676], ["N", 0.5, 0.0, 0.0676], ["N", 0.6667, 0.3333, 0.0676], ["N", 0.8333, 0.6667, 0.0676], ["N", 0.8333, 0.1667, 0.0676], ["Ga", 0.0, 0.5, 0.1085], ["Ga", 0.1667, 0.8333, 0.1085], ["Ga", 0.0, 0.0, 0.1085], ["Ga", 0.1667, 0.3333, 0.1085], ["Ga", 0.3333, 0.6667, 0.1085], ["Ga", 0.3333, 0.1667, 0.1085], ["Ga", 0.5, 0.5, 0.1085], ["Ga", 0.6667, 0.8333, 0.1085], ["Ga", 0.5, 0.0, 0.1085], ["Ga", 0.6667, 0.3333, 0.1085], ["Ga", 0.8333, 0.6667, 0.1085], ["Ga", 0.8333, 0.1667, 0.1085], ["N", 0.1667, 0.6667, 0.1218], ["N", 0.3333, 1.0, 0.1218], ["N", 0.1667, 0.1667, 0.1218], ["N", 0.3333, 0.5, 0.1218], ["N", 0.5, 0.8333, 0.1218], ["N", 0.5, 0.3333, 0.1218], ["N", 0.6667, 0.6667, 0.1218], ["N", 0.8333, 1.0, 0.1218], ["N", 0.6667, 0.1667, 0.1218], ["N", 0.8333, 0.5, 0.1218], ["N", 0.0, 0.8333, 0.1218], ["N", 1.0, 0.3333, 0.1218], ["Ga", 0.1667, 0.6667, 0.1627], ["Ga", 0.3333, 1.0, 0.1627], ["Ga", 0.1667, 0.1667, 0.1627], ["Ga", 0.3333, 0.5, 0.1627], ["Ga", 0.5, 0.8333, 0.1627], ["Ga", 0.5, 0.3333, 0.1627], ["Ga", 0.6667, 0.6667, 0.1627], ["Ga", 0.8333, 1.0, 0.1627], ["Ga", 0.6667, 0.1667, 0.1627], ["Ga", 0.8333, 0.5, 0.1627], ["Ga", 0.0, 0.8333, 0.1627], ["Ga", 1.0, 0.3333, 0.1627], ["N", 0.0, 0.5, 0.1761], ["N", 0.1667, 0.8333, 0.1761], ["N", 0.0, 0.0, 0.1761], ["N", 0.1667, 0.3333, 0.1761], ["N", 0.3333, 0.6667, 0.1761], ["N", 0.3333, 0.1667, 0.1761], ["N", 0.5, 0.5, 0.1761], ["N", 0.6667, 0.8333, 0.1761], ["N", 0.5, 0.0, 0.1761], ["N", 0.6667, 0.3333, 0.1761], ["N", 0.8333, 0.6667, 0.1761], ["N", 0.8333, 0.1667, 0.1761], ["Ga", 0.0, 0.5, 0.2169], ["Ga", 0.1667, 0.8333, 0.2169], ["Ga", 0.0, 0.0, 0.2169], ["Ga", 0.1667, 0.3333, 0.2169], ["Ga", 0.3333, 0.6667, 0.2169], ["Ga", 0.3333, 0.1667, 0.2169], ["Ga", 0.5, 0.5, 0.2169], ["Ga", 0.6667, 0.8333, 0.2169], ["Ga", 0.5, 0.0, 0.2169], ["Ga", 0.6667, 0.3333, 0.2169], ["Ga", 0.8333, 0.6667, 0.2169], ["Ga", 0.8333, 0.1667, 0.2169], ["N", 0.1667, 0.6667, 0.2303], ["N", 0.3333, 1.0, 0.2303], ["N", 0.1667, 0.1667, 0.2303], ["N", 0.3333, 0.5, 0.2303], ["N", 0.5, 0.8333, 0.2303], ["N", 0.5, 0.3333, 0.2303], ["N", 0.6667, 0.6667, 0.2303], ["N", 0.8333, 1.0, 0.2303], ["N", 0.6667, 0.1667, 0.2303], ["N", 0.8333, 0.5, 0.2303], ["N", 0.0, 0.8333, 0.2303], ["N", 1.0, 0.3333, 0.2303], ["H", 0.3333, 1.0, 0.2516], ["H", 0.1667, 0.1667, 0.2516], ["H", 0.3333, 0.5, 0.2516], ["H", 0.5, 0.8333, 0.2516], ["H", 0.6667, 0.6667, 0.2516], ["H", 0.6667, 0.1667, 0.2516], ["H", 0.8333, 0.5, 0.2516], ["H", 0.0, 0.8333, 0.2516], ["H", 1.0, 0.3333, 0.2516], ["O", 0.8265, 0.7053, 0.7241], ["La", 0.4441, 0.4988, 0.7749], ["O", 0.6976, 0.6099, 0.6743], ["In", 0.3128, 0.9431, 0.7177], ["O", 0.7294, 0.1096, 0.8752], ["O", 0.3044, 0.2326, 0.8656], ["La", 0.3342, 0.448, 0.6609], ["In", 0.1433, 0.4822, 0.9394], ["O", 0.7991, 0.2749, 0.8292], ["In", 0.6577, 0.1858, 0.6463], ["La", 0.0722, 0.441, 0.7278], ["O", 0.98, 0.994, 0.9646], ["In", 0.9927, 0.1403, 0.9349], ["In", 0.7221, 0.9218, 0.8831], ["O", 0.9828, 0.4922, 0.9587], ["O", 0.1514, 0.0891, 0.9153], ["O", 0.1389, 0.3349, 0.8246], ["In", 0.8123, 0.4902, 0.9359], ["La", 0.8424, 0.797, 0.8133], ["In", 0.5144, 0.8484, 0.7709], ["O", 0.5016, 0.0056, 0.625], ["O", 0.5067, 0.9251, 0.8146], ["O", 0.4546, 0.6543, 0.6836], ["In", 0.1353, 0.8072, 0.7725], ["O", 0.6685, 0.075, 0.7664], ["In", 0.8913, 0.3241, 0.8742], ["O", 0.4332, 0.1181, 0.9139], ["O", 0.033, 0.3117, 0.9048], ["O", 0.8178, 0.1667, 0.6254], ["La", 0.9861, 0.8429, 0.9318], ["O", 0.9973, 0.4833, 0.6253], ["La", 0.5725, 0.4191, 0.8589], ["O", 0.6541, 0.3191, 0.9584], ["In", 0.6257, 0.6849, 0.708], ["O", 0.6638, 0.4136, 0.7867], ["O", 0.9791, 0.0306, 0.8046], ["O", 0.1288, 0.9253, 0.7385], ["O", 0.308, 0.9069, 0.6768], ["O", 0.4264, 0.2951, 0.6717], ["O", 0.43, 0.1551, 0.7302], ["O", 0.9939, 0.7887, 0.6713], ["O", 0.3247, 0.6797, 0.8501], ["O", 0.3251, 0.6415, 0.9614], ["O", 0.8416, 0.9437, 0.9157], ["La", 0.6524, 0.1318, 0.928], ["La", 0.5093, 0.6606, 0.9328], ["In", 0.3427, 0.7832, 0.8892], ["O", 0.697, 0.8058, 0.8493], ["La", 0.5031, 0.167, 0.7791], ["O", 0.3348, 0.2564, 0.7792], ["La", 0.2582, 0.4277, 0.8707], ["O", 0.7978, 0.8961, 0.6883], ["In", 0.5653, 0.3219, 0.7041], ["O", 0.7538, 0.3484, 0.9009], ["O", 0.1114, 0.8804, 0.853], ["O", 0.3232, 0.1268, 0.9662], ["O", 0.5402, 0.8639, 0.9068], ["O", 0.504, 0.2172, 0.8295], ["O", 0.6392, 0.0713, 0.6819], ["O", 0.6055, 0.2949, 0.6185], ["In", 0.8585, 0.4774, 0.8079], ["In", 0.8396, 0.8127, 0.6472], ["O", 0.1247, 0.6938, 0.8096], ["O", 0.9892, 0.4287, 0.7828], ["La", 0.2139, 0.1525, 0.8202], ["O", 0.9155, 0.6762, 0.7804], ["O", 0.815, 0.5842, 0.8393], ["O", 0.7689, 0.4045, 0.7248], ["O", 0.8786, 0.6401, 0.9028], ["In", 0.3182, 0.9568, 0.9449], ["O", 0.356, 0.6418, 0.7915], ["La", 0.3746, 0.286, 0.9331], ["O", 0.4854, 0.4878, 0.9618], ["La", 0.5268, 0.8496, 0.6553], ["O", 0.8222, 0.6414, 0.623], ["O", 0.4006, 0.9696, 0.8641], ["O", 0.0382, 0.5126, 0.8564], ["La", 0.1392, 0.6834, 0.6536], ["O", 0.3302, 0.8457, 0.7532], ["O", 0.9735, 0.1892, 0.7435], ["In", 0.64, 0.4679, 0.6413], ["O", 0.1388, 0.8157, 0.9642], ["O", 0.1693, 0.3127, 0.6243], ["O", 0.483, 0.4893, 0.6228], ["O", 0.1634, 0.3182, 0.9586], ["O", 0.7227, 0.3753, 0.6702], ["In", 0.5051, 0.7181, 0.8276], ["O", 0.2047, 0.8385, 0.9072], ["In", 0.9909, 0.67, 0.8671], ["La", 0.2245, 0.0469, 0.652], ["O", 0.833, 0.1588, 0.9585], ["O", 0.6351, 0.7512, 0.791], ["O", 0.6811, 0.8284, 0.6255], ["O", 0.5995, 0.8248, 0.7338], ["O", 0.0907, 0.3706, 0.6816], ["In", 0.9765, 0.8921, 0.7065], ["O", 0.3269, 0.6637, 0.6287], ["O", 0.4963, 0.974, 0.9624], ["O", 0.4742, 0.4873, 0.8986], ["O", 0.0559, 0.6064, 0.7012], ["O", 0.2848, 0.5862, 0.9072], ["In", 0.2896, 0.8618, 0.8288], ["O", 0.1365, 0.0843, 0.6928], ["O", 0.2661, 0.9854, 0.7979], ["O", 0.4584, 0.5044, 0.8337], ["O", 0.8112, 0.6522, 0.9602], ["O", 0.009, 0.9898, 0.6267], ["O", 0.181, 0.8584, 0.6232], ["In", 0.5964, 0.104, 0.8429], ["La", 0.2033, 0.1961, 0.7362], ["In", 0.0007, 0.3118, 0.6433], ["O", 0.2637, 0.4248, 0.7408], ["In", 0.7569, 0.5422, 0.7525], ["O", 0.5579, 0.4868, 0.7317], ["La", 0.7538, 0.0521, 0.7191], ["In", 0.8589, 0.5733, 0.6921], ["La", 0.8971, 0.1816, 0.7915], ["In", 0.1621, 0.5277, 0.8131], ["In", 0.259, 0.0359, 0.884]]}, "structure_after_r2scan": {"lattice_angstrom": [[9.567, 5.524, 0.0], [-9.567, 5.524, 0.0], [0.0, 0.0, 47.89]], "sites_fractional": [["Ga", 0.0018, 0.5016, 0.587], ["Ga", 0.168, 0.8379, 0.5858], ["Ga", 0.0013, 0.9997, 0.5879], ["Ga", 0.1715, 0.3358, 0.5865], ["Ga", 0.3349, 0.6697, 0.5899], ["Ga", 0.3387, 0.1711, 0.5768], ["Ga", 0.4996, 0.5056, 0.5849], ["Ga", 0.6708, 0.8344, 0.5871], ["Ga", 0.5039, 0.0036, 0.5869], ["Ga", 0.6651, 0.3324, 0.5828], ["Ga", 0.8342, 0.6658, 0.5852], ["Ga", 0.8336, 0.1681, 0.5864], ["N", 0.1694, 0.67, 0.5737], ["N", 0.3383, 0.0029, 0.5716], ["N", 0.1676, 0.1668, 0.5726], ["N", 0.3322, 0.5047, 0.5728], ["N", 0.5018, 0.8343, 0.5741], ["N", 0.5015, 0.3405, 0.57], ["N", 0.6685, 0.6691, 0.5719], ["N", 0.8371, 0.0033, 0.5734], ["N", 0.6689, 0.1668, 0.5717], ["N", 0.8353, 0.4991, 0.5722], ["N", 0.0004, 0.8349, 0.5724], ["N", 0.0025, 0.3339, 0.5733], ["Ga", 0.1676, 0.6666, 0.5327], ["Ga", 0.3341, 0.9978, 0.5307], ["Ga", 0.1638, 0.1664, 0.5311], ["Ga", 0.3329, 0.5015, 0.5322], ["Ga", 0.4999, 0.8324, 0.533], ["Ga", 0.5021, 0.3366, 0.5298], ["Ga", 0.6673, 0.6677, 0.5317], ["Ga", 0.8334, 0.0002, 0.5325], ["Ga", 0.6671, 0.1657, 0.5315], ["Ga", 0.8349, 0.5008, 0.5316], ["Ga", 0.9998, 0.8336, 0.532], ["Ga", 0.9999, 0.3335, 0.5324], ["N", 0.0, 0.5, 0.5183], ["N", 0.1667, 0.8333, 0.5183], ["N", 0.0, 0.0, 0.5183], ["N", 0.1667, 0.3333, 0.5183], ["N", 0.3333, 0.6667, 0.5183], ["N", 0.3333, 0.1667, 0.5183], ["N", 0.5, 0.5, 0.5183], ["N", 0.6667, 0.8333, 0.5183], ["N", 0.5, 0.0, 0.5183], ["N", 0.6667, 0.3333, 0.5183], ["N", 0.8333, 0.6667, 0.5183], ["N", 0.8333, 0.1667, 0.5183], ["Ga", 0.0, 0.5, 0.4774], ["Ga", 0.1667, 0.8333, 0.4774], ["Ga", 0.0, 0.0, 0.4774], ["Ga", 0.1667, 0.3333, 0.4774], ["Ga", 0.3333, 0.6667, 0.4774], ["Ga", 0.3333, 0.1667, 0.4774], ["Ga", 0.5, 0.5, 0.4774], ["Ga", 0.6667, 0.8333, 0.4774], ["Ga", 0.5, 0.0, 0.4774], ["Ga", 0.6667, 0.3333, 0.4774], ["Ga", 0.8333, 0.6667, 0.4774], ["Ga", 0.8333, 0.1667, 0.4774], ["N", 0.1667, 0.6667, 0.464], ["N", 0.3333, 1.0, 0.464], ["N", 0.1667, 0.1667, 0.464], ["N", 0.3333, 0.5, 0.464], ["N", 0.5, 0.8333, 0.464], ["N", 0.5, 0.3333, 0.464], ["N", 0.6667, 0.6667, 0.464], ["N", 0.8333, 1.0, 0.464], ["N", 0.6667, 0.1667, 0.464], ["N", 0.8333, 0.5, 0.464], ["N", 0.0, 0.8333, 0.464], ["N", 1.0, 0.3333, 0.464], ["Ga", 0.1667, 0.6667, 0.4232], ["Ga", 0.3333, 1.0, 0.4232], ["Ga", 0.1667, 0.1667, 0.4232], ["Ga", 0.3333, 0.5, 0.4232], ["Ga", 0.5, 0.8333, 0.4232], ["Ga", 0.5, 0.3333, 0.4232], ["Ga", 0.6667, 0.6667, 0.4232], ["Ga", 0.8333, 1.0, 0.4232], ["Ga", 0.6667, 0.1667, 0.4232], ["Ga", 0.8333, 0.5, 0.4232], ["Ga", 0.0, 0.8333, 0.4232], ["Ga", 1.0, 0.3333, 0.4232], ["N", 0.0, 0.5, 0.4098], ["N", 0.1667, 0.8333, 0.4098], ["N", 0.0, 0.0, 0.4098], ["N", 0.1667, 0.3333, 0.4098], ["N", 0.3333, 0.6667, 0.4098], ["N", 0.3333, 0.1667, 0.4098], ["N", 0.5, 0.5, 0.4098], ["N", 0.6667, 0.8333, 0.4098], ["N", 0.5, 0.0, 0.4098], ["N", 0.6667, 0.3333, 0.4098], ["N", 0.8333, 0.6667, 0.4098], ["N", 0.8333, 0.1667, 0.4098], ["Ga", 0.0, 0.5, 0.3689], ["Ga", 0.1667, 0.8333, 0.3689], ["Ga", 0.0, 0.0, 0.3689], ["Ga", 0.1667, 0.3333, 0.3689], ["Ga", 0.3333, 0.6667, 0.3689], ["Ga", 0.3333, 0.1667, 0.3689], ["Ga", 0.5, 0.5, 0.3689], ["Ga", 0.6667, 0.8333, 0.3689], ["Ga", 0.5, 0.0, 0.3689], ["Ga", 0.6667, 0.3333, 0.3689], ["Ga", 0.8333, 0.6667, 0.3689], ["Ga", 0.8333, 0.1667, 0.3689], ["N", 0.1667, 0.6667, 0.3556], ["N", 0.3333, 1.0, 0.3556], ["N", 0.1667, 0.1667, 0.3556], ["N", 0.3333, 0.5, 0.3556], ["N", 0.5, 0.8333, 0.3556], ["N", 0.5, 0.3333, 0.3556], ["N", 0.6667, 0.6667, 0.3556], ["N", 0.8333, 1.0, 0.3556], ["N", 0.6667, 0.1667, 0.3556], ["N", 0.8333, 0.5, 0.3556], ["N", 0.0, 0.8333, 0.3556], ["N", 1.0, 0.3333, 0.3556], ["H", 0.3333, 1.0, 0.3343], ["H", 0.1667, 0.1667, 0.3343], ["H", 0.3333, 0.5, 0.3343], ["H", 0.5, 0.8333, 0.3343], ["H", 0.6667, 0.6667, 0.3343], ["H", 0.6667, 0.1667, 0.3343], ["H", 0.8333, 0.5, 0.3343], ["H", 0.0, 0.8333, 0.3343], ["H", 1.0, 0.3333, 0.3343], ["Ga", 0.9968, 0.4996, 0.9982], ["Ga", 0.1623, 0.83, 0.0014], ["Ga", 0.001, 0.0009, 0.0017], ["Ga", 0.1673, 0.3309, 0.9984], ["Ga", 0.3301, 0.6622, 0.9997], ["Ga", 0.3322, 0.1618, 0.0029], ["Ga", 0.4963, 0.4965, 0.9996], ["Ga", 0.6683, 0.8347, 0.0085], ["Ga", 0.5006, 0.9991, 0.0003], ["Ga", 0.6638, 0.3321, 0.9973], ["Ga", 0.832, 0.6661, 0.9985], ["Ga", 0.8341, 0.1677, 0.9971], ["N", 0.1639, 0.6626, 0.0132], ["N", 0.333, 0.994, 0.0147], ["N", 0.1671, 0.1682, 0.0143], ["N", 0.3309, 0.4967, 0.0135], ["N", 0.4978, 0.8302, 0.0137], ["N", 0.5014, 0.3334, 0.0134], ["N", 0.6652, 0.6648, 0.0134], ["N", 0.833, 0.0039, 0.0143], ["N", 0.6681, 0.1677, 0.0122], ["N", 0.8309, 0.4987, 0.0122], ["N", 0.9954, 0.8309, 0.0141], ["N", 0.0004, 0.3335, 0.0117], ["Ga", 0.1656, 0.6654, 0.0538], ["Ga", 0.3331, 0.9989, 0.0547], ["Ga", 0.1671, 0.1681, 0.0545], ["Ga", 0.3325, 0.4988, 0.0538], ["Ga", 0.4973, 0.8329, 0.055], ["Ga", 0.5013, 0.3337, 0.0539], ["Ga", 0.6667, 0.664, 0.0548], ["Ga", 0.8354, 0.0034, 0.0551], ["Ga", 0.6676, 0.1678, 0.0532], ["Ga", 0.8331, 0.4993, 0.0532], ["Ga", 0.9992, 0.8325, 0.0543], ["Ga", 0.0005, 0.3338, 0.053], ["N", 0.0, 0.5, 0.0676], ["N", 0.1667, 0.8333, 0.0676], ["N", 0.0, 0.0, 0.0676], ["N", 0.1667, 0.3333, 0.0676], ["N", 0.3333, 0.6667, 0.0676], ["N", 0.3333, 0.1667, 0.0676], ["N", 0.5, 0.5, 0.0676], ["N", 0.6667, 0.8333, 0.0676], ["N", 0.5, 0.0, 0.0676], ["N", 0.6667, 0.3333, 0.0676], ["N", 0.8333, 0.6667, 0.0676], ["N", 0.8333, 0.1667, 0.0676], ["Ga", 0.0, 0.5, 0.1085], ["Ga", 0.1667, 0.8333, 0.1085], ["Ga", 0.0, 0.0, 0.1085], ["Ga", 0.1667, 0.3333, 0.1085], ["Ga", 0.3333, 0.6667, 0.1085], ["Ga", 0.3333, 0.1667, 0.1085], ["Ga", 0.5, 0.5, 0.1085], ["Ga", 0.6667, 0.8333, 0.1085], ["Ga", 0.5, 0.0, 0.1085], ["Ga", 0.6667, 0.3333, 0.1085], ["Ga", 0.8333, 0.6667, 0.1085], ["Ga", 0.8333, 0.1667, 0.1085], ["N", 0.1667, 0.6667, 0.1218], ["N", 0.3333, 1.0, 0.1218], ["N", 0.1667, 0.1667, 0.1218], ["N", 0.3333, 0.5, 0.1218], ["N", 0.5, 0.8333, 0.1218], ["N", 0.5, 0.3333, 0.1218], ["N", 0.6667, 0.6667, 0.1218], ["N", 0.8333, 1.0, 0.1218], ["N", 0.6667, 0.1667, 0.1218], ["N", 0.8333, 0.5, 0.1218], ["N", 0.0, 0.8333, 0.1218], ["N", 1.0, 0.3333, 0.1218], ["Ga", 0.1667, 0.6667, 0.1627], ["Ga", 0.3333, 1.0, 0.1627], ["Ga", 0.1667, 0.1667, 0.1627], ["Ga", 0.3333, 0.5, 0.1627], ["Ga", 0.5, 0.8333, 0.1627], ["Ga", 0.5, 0.3333, 0.1627], ["Ga", 0.6667, 0.6667, 0.1627], ["Ga", 0.8333, 1.0, 0.1627], ["Ga", 0.6667, 0.1667, 0.1627], ["Ga", 0.8333, 0.5, 0.1627], ["Ga", 0.0, 0.8333, 0.1627], ["Ga", 1.0, 0.3333, 0.1627], ["N", 0.0, 0.5, 0.1761], ["N", 0.1667, 0.8333, 0.1761], ["N", 0.0, 0.0, 0.1761], ["N", 0.1667, 0.3333, 0.1761], ["N", 0.3333, 0.6667, 0.1761], ["N", 0.3333, 0.1667, 0.1761], ["N", 0.5, 0.5, 0.1761], ["N", 0.6667, 0.8333, 0.1761], ["N", 0.5, 0.0, 0.1761], ["N", 0.6667, 0.3333, 0.1761], ["N", 0.8333, 0.6667, 0.1761], ["N", 0.8333, 0.1667, 0.1761], ["Ga", 0.0, 0.5, 0.2169], ["Ga", 0.1667, 0.8333, 0.2169], ["Ga", 0.0, 0.0, 0.2169], ["Ga", 0.1667, 0.3333, 0.2169], ["Ga", 0.3333, 0.6667, 0.2169], ["Ga", 0.3333, 0.1667, 0.2169], ["Ga", 0.5, 0.5, 0.2169], ["Ga", 0.6667, 0.8333, 0.2169], ["Ga", 0.5, 0.0, 0.2169], ["Ga", 0.6667, 0.3333, 0.2169], ["Ga", 0.8333, 0.6667, 0.2169], ["Ga", 0.8333, 0.1667, 0.2169], ["N", 0.1667, 0.6667, 0.2303], ["N", 0.3333, 1.0, 0.2303], ["N", 0.1667, 0.1667, 0.2303], ["N", 0.3333, 0.5, 0.2303], ["N", 0.5, 0.8333, 0.2303], ["N", 0.5, 0.3333, 0.2303], ["N", 0.6667, 0.6667, 0.2303], ["N", 0.8333, 1.0, 0.2303], ["N", 0.6667, 0.1667, 0.2303], ["N", 0.8333, 0.5, 0.2303], ["N", 0.0, 0.8333, 0.2303], ["N", 1.0, 0.3333, 0.2303], ["H", 0.3333, 1.0, 0.2516], ["H", 0.1667, 0.1667, 0.2516], ["H", 0.3333, 0.5, 0.2516], ["H", 0.5, 0.8333, 0.2516], ["H", 0.6667, 0.6667, 0.2516], ["H", 0.6667, 0.1667, 0.2516], ["H", 0.8333, 0.5, 0.2516], ["H", 0.0, 0.8333, 0.2516], ["H", 1.0, 0.3333, 0.2516], ["O", 0.845, 0.7322, 0.724], ["La", 0.4616, 0.5262, 0.7744], ["O", 0.7109, 0.6286, 0.6747], ["In", 0.3358, 0.9699, 0.7175], ["O", 0.7476, 0.1323, 0.8756], ["O", 0.3195, 0.2554, 0.8667], ["La", 0.3453, 0.4676, 0.6609], ["In", 0.1535, 0.4972, 0.9391], ["O", 0.8161, 0.3011, 0.8297], ["In", 0.6658, 0.2008, 0.6468], ["La", 0.0883, 0.4665, 0.7285], ["O", 0.988, 0.0069, 0.9648], ["In", 0.0011, 0.1544, 0.9351], ["In", 0.7366, 0.9434, 0.8832], ["O", 0.9901, 0.5026, 0.9587], ["O", 0.1576, 0.1019, 0.9152], ["O", 0.1564, 0.3626, 0.8252], ["In", 0.8213, 0.505, 0.9359], ["La", 0.8636, 0.8262, 0.8136], ["In", 0.5349, 0.8765, 0.7714], ["O", 0.5134, 0.0175, 0.6249], ["O", 0.5274, 0.9521, 0.8152], ["O", 0.4672, 0.6734, 0.6842], ["In", 0.1556, 0.8363, 0.7721], ["O", 0.687, 0.1024, 0.7664], ["In", 0.9069, 0.3493, 0.8745], ["O", 0.4406, 0.1323, 0.9141], ["O", 0.0456, 0.3314, 0.9051], ["O", 0.8266, 0.1829, 0.6258], ["La", 0.9931, 0.8569, 0.9319], ["O", 0.0115, 0.5003, 0.6254], ["La", 0.5931, 0.4469, 0.8594], ["O", 0.664, 0.332, 0.9584], ["In", 0.6422, 0.7087, 0.7082], ["O", 0.6845, 0.4403, 0.7867], ["O", 0.9986, 0.0608, 0.8048], ["O", 0.1494, 0.9518, 0.7374], ["O", 0.3218, 0.9287, 0.6766], ["O", 0.4477, 0.3236, 0.6723], ["O", 0.4496, 0.1813, 0.7303], ["O", 0.0079, 0.8101, 0.6708], ["O", 0.342, 0.7016, 0.8499], ["O", 0.3328, 0.6526, 0.9617], ["O", 0.8495, 0.9578, 0.9163], ["La", 0.662, 0.1479, 0.9278], ["La", 0.5208, 0.6785, 0.933], ["In", 0.3556, 0.8031, 0.8888], ["O", 0.7139, 0.8279, 0.8496], ["La", 0.5226, 0.1961, 0.7795], ["O", 0.3528, 0.2848, 0.7789], ["La", 0.2755, 0.4513, 0.8706], ["O", 0.811, 0.9175, 0.688], ["In", 0.5861, 0.3483, 0.7047], ["O", 0.762, 0.3661, 0.9005], ["O", 0.1249, 0.9075, 0.8519], ["O", 0.3327, 0.1426, 0.9658], ["O", 0.5534, 0.8828, 0.9063], ["O", 0.5218, 0.2435, 0.83], ["O", 0.6458, 0.0892, 0.6828], ["O", 0.6102, 0.3064, 0.6192], ["In", 0.8771, 0.5048, 0.8086], ["In", 0.847, 0.825, 0.647], ["O", 0.1471, 0.7235, 0.8094], ["O", 0.0094, 0.4573, 0.7835], ["La", 0.2336, 0.182, 0.8203], ["O", 0.9362, 0.7053, 0.7807], ["O", 0.8336, 0.6115, 0.8398], ["O", 0.7911, 0.4344, 0.7251], ["O", 0.8883, 0.6571, 0.9028], ["In", 0.3259, 0.9718, 0.9444], ["O", 0.3758, 0.6694, 0.7915], ["La", 0.3805, 0.3004, 0.9324], ["O", 0.4932, 0.5, 0.9616], ["La", 0.5401, 0.8675, 0.6558], ["O", 0.8237, 0.6509, 0.6231], ["O", 0.4158, 0.9925, 0.8644], ["O", 0.0536, 0.5395, 0.8568], ["La", 0.1567, 0.7004, 0.6543], ["O", 0.3517, 0.8739, 0.7533], ["O", 0.99, 0.216, 0.7434], ["In", 0.6446, 0.479, 0.6426], ["O", 0.1478, 0.8284, 0.9635], ["O", 0.176, 0.323, 0.6247], ["O", 0.4886, 0.4985, 0.6226], ["O", 0.1702, 0.33, 0.9586], ["O", 0.7407, 0.3943, 0.6705], ["In", 0.5237, 0.7419, 0.8276], ["O", 0.2089, 0.8513, 0.9054], ["In", 0.0102, 0.6994, 0.8678], ["La", 0.2303, 0.0603, 0.6516], ["O", 0.837, 0.1659, 0.9586], ["O", 0.6551, 0.7757, 0.7913], ["O", 0.6865, 0.8386, 0.6254], ["O", 0.6176, 0.8488, 0.7344], ["O", 0.1066, 0.3986, 0.6813], ["In", 0.9935, 0.9164, 0.706], ["O", 0.3383, 0.6754, 0.6289], ["O", 0.5032, 0.9863, 0.962], ["O", 0.4892, 0.5082, 0.8989], ["O", 0.0745, 0.6335, 0.7019], ["O", 0.2977, 0.6072, 0.9073], ["In", 0.3101, 0.8919, 0.8283], ["O", 0.1497, 0.1096, 0.6919], ["O", 0.2862, 0.0149, 0.7976], ["O", 0.4743, 0.5277, 0.8343], ["O", 0.8198, 0.6652, 0.9603], ["O", 0.0146, 0.9996, 0.6261], ["O", 0.1896, 0.8697, 0.623], ["In", 0.6138, 0.13, 0.8437], ["La", 0.2209, 0.2206, 0.7359], ["In", 0.01, 0.3273, 0.6438], ["O", 0.2797, 0.4487, 0.7405], ["In", 0.778, 0.5718, 0.7529], ["O", 0.5783, 0.5137, 0.7323], ["La", 0.7691, 0.0742, 0.7193], ["In", 0.8762, 0.5974, 0.692], ["La", 0.9152, 0.2102, 0.7917], ["In", 0.1824, 0.5569, 0.8136], ["In", 0.2692, 0.0551, 0.8836]]}, "definitions": "The barrier for holes is the channel's valence edge less the insulator's, and that for electrons is the insulator's conduction edge less the channel's. By our own rule, the glass's valence edge passes over one filled level for every 20 anions, which in oxides usually puts it 0.2 to 0.7 eV under the highest, and with nitrogen can put it further. Its conduction edge passes over up to as many empty levels that are spread over fewer than ten atoms.", "run_times": ["r²SCAN and HSE06 on the channel's crystal (4 atoms): 11 s on 16 vCPUs (Intel Xeon).", "melt, quench and vibrations of the glass with PET-MAD, 6 runs (105 atoms): 1,956 to 1,993 s each on 4 vCPUs (AMD EPYC).", "r²SCAN relaxation of the glass in the DFT code, 6 runs (105 atoms): 412 to 1,468 s each on 16 vCPUs (Intel Xeon).", "levels of the glass in the DFT code, once with HSE06 and twice with dielectric-dependent PBE0, 6 runs (105 atoms): 427 to 1,311 s each on 16 vCPUs (Intel Xeon).", "melt and quench of the insulator on the channel with PET-MAD, 10 runs (287 atoms): 978 to 1,679 s each on 16 vCPUs (AMD EPYC).", "r²SCAN relaxation of the stack in the DFT code, 10 runs (377 atoms): 494 to 1,819 s each on 16 vCPUs (Intel Xeon)."]}